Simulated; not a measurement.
{"formula": "C10H15N3O5", "space_group": "P2_1", "property": "relaxed structure and formation energy", "method": {"name": "r²SCAN+rVV10", "program": "dft", "known_error": "On molecular and organic crystals with hydrogen in our tests, none with a Hubbard U, it put 14 formation energies 0.1 eV per atom below their measured enthalpies, and made volumes 5% too small, on average. Its competing phases and elements may have used any of our builds. Put on one zero, their energies agreed within 0.13 meV per atom in nine of ten, but about one magnetic run in fifty ended in another state."}, "notes": ["The hull is built from a list of measured and predicted phases of these elements, in the same method. Most of those were relaxed by a learned potential and then loosely by DFT, which in a few left the potential's cell as it was.", "The formation energy leaves out zero-point energy, which matters with so much hydrogen, and in our tests those of compounds rich in N–H bonds lay 0.06 to 0.19 eV per atom below their measured enthalpies.", "The cohesive energy is relative to free atoms, and not to free molecules.", "An organic compound can lie far above the hull and still keep, since its bonds change only over high barriers.", "The groups are judged by their atoms' distances, and leave out bonds to metals.", "A label such as C1 counts that element's sites, in the structure's order.", "The formation energy is relative to graphite, H₂ molecules, O₂ molecules and N₂ molecules.", "Our list of phases has no other structure of this formula, so none was compared.", "In a crystal of molecules, the gap in r²SCAN+rVV10 was typically 35 to 45% narrower than by G₀W₀ in our tests."], "structure": {"cell": {"a": 4.875, "b": 12.905, "c": 8.74, "beta": 92.28}, "sites": [["C", "2a", 0.0159, 0.0026, 0.1361], ["C", "2a", 0.1017, 0.6754, 0.7968], ["C", "2a", 0.1559, 0.078, 0.5062], ["C", "2a", 0.1921, 0.9628, 0.5383], ["C", "2a", 0.185, 0.5, 0.976], ["C", "2a", 0.2521, 0.4016, 0.0582], ["C", "2a", 0.2757, 0.0915, 0.3494], ["C", "2a", 0.339, 0.5929, 1.0001], ["C", "2a", 0.454, 0.9373, 0.4553], ["C", "2a", 0.4606, 0.8275, 0.3938], ["H", "2a", 0.1524, 0.9379, 0.1585], ["H", "2a", 0.0555, 0.6051, 0.4907], ["H", "2a", 0.0228, 0.9176, 0.4856], ["H", "2a", 0.0757, 0.3492, 0.0471], ["H", "2a", 0.1721, 0.8696, 0.7144], ["H", "2a", 0.2781, 0.1226, 0.5905], ["H", "2a", 0.2659, 0.8108, 0.3308], ["H", "2a", 0.2977, 0.414, 0.1804], ["H", "2a", 0.3786, 0.1657, 0.3355], ["H", "2a", 0.3747, 0.168, 0.8652], ["H", "2a", 0.3667, 0.3352, 0.8009], ["H", "2a", 0.3682, 0.4517, 0.4667], ["H", "2a", 0.3998, 0.0362, 0.8274], ["H", "2a", 0.4479, 0.7937, 0.9587], ["H", "2a", 0.474, 0.7751, 0.4921], ["O", "2a", 0.0628, 0.7487, 0.7058], ["O", "2a", 0.2131, 0.9437, 0.6973], ["O", "2a", 0.3123, 0.3084, 0.6988], ["O", "2a", 0.4627, 0.0102, 0.33], ["O", "2a", 0.4869, 0.358, 0.9877], ["N", "2a", 0.0614, 0.0876, 0.2234], ["N", "2a", 0.2921, 0.6772, 0.9126], ["N", "2a", 0.467, 0.0993, 0.8883]], "relaxed_in": "r²SCAN+rVV10", "before_relaxation": {"source": "a measured one from the Crystallography Open Database", "space_group": "P2_1", "cell": {"a": 5.011, "b": 13.01, "c": 8.922, "beta": 93.15}, "sites": [["C", "2a", 0.0012, 0, 0.1417], ["C", "2a", 0.1053, 0.6733, 0.7959], ["C", "2a", 0.1485, 0.0773, 0.5054], ["C", "2a", 0.1826, 0.9625, 0.5384], ["C", "2a", 0.1959, 0.4979, 0.9683], ["C", "2a", 0.259, 0.3999, 0.0511], ["C", "2a", 0.2616, 0.0889, 0.351], ["C", "2a", 0.3453, 0.5902, 0.992], ["C", "2a", 0.4343, 0.9364, 0.4579], ["C", "2a", 0.4408, 0.8268, 0.4], ["H", "2a", 0.0106, 0.9402, 0.163], ["H", "2a", 0.025, 0.6012, 0.492], ["H", "2a", 0.028, 0.9202, 0.496], ["H", "2a", 0.119, 0.3552, 0.042], ["H", "2a", 0.186, 0.8852, 0.708], ["H", "2a", 0.245, 0.1182, 0.583], ["H", "2a", 0.253, 0.8132, 0.344], ["H", "2a", 0.293, 0.4092, 0.16], ["H", "2a", 0.35, 0.1532, 0.339], ["H", "2a", 0.388, 0.1542, 0.881], ["H", "2a", 0.39, 0.3272, 0.761], ["H", "2a", 0.407, 0.4512, 0.474], ["H", "2a", 0.41, 0.0452, 0.843], ["H", "2a", 0.452, 0.8022, 0.968], ["H", "2a", 0.461, 0.7802, 0.488], ["O", "2a", 0.0613, 0.747, 0.7109], ["O", "2a", 0.2085, 0.9443, 0.6947], ["O", "2a", 0.3357, 0.3067, 0.686], ["O", "2a", 0.4393, 0.0063, 0.3323], ["O", "2a", 0.4859, 0.3555, 0.9852], ["N", "2a", 0.0479, 0.0852, 0.2275], ["N", "2a", 0.296, 0.6742, 0.9091], ["N", "2a", 0.4617, 0.096, 0.899]]}}, "values": {"formation_energy_eV_per_atom": -0.388, "energy_above_hull_meV_per_atom": 196, "cohesive_energy_eV_per_atom": 4.65, "band_gap_eV": 3.84, "gap_is_direct": false, "least_direct_gap_eV": 4.0, "density_g_per_cm3": 1.56, "volume_Å3_per_atom": 8.32, "magnetic_order": "none", "covalent_groups_of_non_metals_per_formula_unit": {"C10H15N3O5": 1}, "dimensions_of_bonding": 0, "is_polar": true, "nearest_neighbours_Å": {"H–O": 0.98, "H–N": 1.01, "C–H": 1.08, "C–O": 1.25, "C–N": 1.33, "C–C": 1.36}, "neighbours": {"C1": "1 H at 1.08 Å, 1 N at 1.35 Å and 1 C at 1.36 Å (N–C–C 122°)", "C2": "1 O at 1.25 Å and 2 N at 1.35 and 1.39 Å", "C3": "2 H at 1.09 Å (108° apart) and 2 C at 1.52 Å (C–C–C 103°)", "C4 and C9": "1 H at 1.10 Å, 1 O at 1.41 to 1.45 Å and 2 C at 1.52 to 1.53 Å", "C5": "3 C (1 at 1.36, 1 at 1.43 and 1 at 1.49 Å)", "C6 and C10": "2 H at 1.09 to 1.10 Å (107 to 108° apart), 1 O at 1.42 to 1.44 Å and 1 C at 1.49 to 1.52 Å (O–C–C 107 to 113°)", "C7": "1 H at 1.09 Å, 1 O at 1.40 Å, 1 N at 1.49 Å and 1 C at 1.52 Å", "C8": "2 N at 1.33 and 1.34 Å and 1 C at 1.43 Å", "H1, H2, H3, H4, H6, H7, H8, H9, H12 and H15": "1 C at 1.08 to 1.10 Å", "H5 and H11": "1 O at 0.98 to 0.99 Å, facing 1 O at 1.65 to 1.74 Å (O–H···O 167 to 169°)", "H10": "1 N at 1.01 Å, facing 1 O at 2.34 Å (N–H···O 148°)", "H13": "1 N at 1.02 Å, facing 1 O at 1.86 Å (N–H···O 166°)", "H14": "1 O at 1.00 Å, facing 1 N at 1.72 Å (O–H···N 164°)", "O1": "1 C at 1.25 Å", "O2, O3 and O5": "1 H at 0.98 to 1.00 Å and 1 C at 1.41 to 1.44 Å", "O4": "2 C at 1.40 and 1.45 Å (111° apart)", "N1": "3 C (1 at 1.35, 1 at 1.39 and 1 at 1.49 Å)", "N2": "2 C at 1.34 and 1.35 Å (121° apart)", "N3": "2 H at 1.01 and 1.02 Å (118° apart) and 1 C at 1.33 Å"}, "lowest_mixture_of_other_formulas": [{"formula": "(NH4)2CO3·H2O", "space_group": "Pnma", "share_of_atoms": 0.515, "formation_energy_eV_per_atom": -0.855, "structure_is_from": "OQMD"}, {"formula": "C", "share_of_atoms": 0.273}, {"formula": "NH3·H2O", "space_group": "Pbca", "share_of_atoms": 0.212, "formation_energy_eV_per_atom": -0.675}], "energy_above_that_mixture_meV_per_atom": 196}, "measured": ["The calculation began from the structure of COD 2010228 (Li et al., Acta Crystallographica C, 1994, doi:10.1107/S0108270194001472)."], "notes_on_the_results": {"notes": ["DFT reaches this structure both by itself and after a learned potential has taken the relaxation's first steps. No distortion of lower symmetry was looked for, except any that an order of spins or orbitals brings, so the crystal may be unstable against one.", "Its volume ends 5% smaller than in the measured structure from which it began. The calculation leaves out thermal and zero-point expansion.", "The strongest bonds, judged by their lengths, form separate C₁₀H₁₅O₅N₃ groups, and the shortest contact between those is H–O at 1.65 Å. Between atoms other than H it is O–O at 2.62 Å.", "No moments survive from a start with parallel spins.", "The band gap is indirect, from the zone-boundary point k = (0.5, 0, −0.5) to Γ. The least direct gap lies at a point near k = (0.22, 0, −0.28). Here k is in the reciprocal axes of the conventional cell."]}, "run_times": {"relaxation_and_ground_state": ["The learned potential PET-MAD, first guess at the structure, which DFT may not use (66 atoms): 36 s on 4 vCPUs (Intel Xeon).", "r²SCAN+rVV10 single point, 2 runs (66 atoms, 16 k-points, spin-polarised): 16 to 18 s each on 16 vCPUs (AMD EPYC).", "r²SCAN+rVV10 relaxation, 3 runs (66 atoms): from 23 s (12 k-points, 11 steps) to 41 s (16 k-points, 14 steps) on 16 vCPUs (AMD EPYC), summing to 92 s.", "r²SCAN+rVV10 single point with band energies, 3 runs (66 atoms, 24 k-points): from 13 s (bands at 10 k-points) to 36 s (bands at 72 k-points) on 16 vCPUs (AMD EPYC), summing to 73 s.", "Together these used 55 vCPU-minutes."]}}